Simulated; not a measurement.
{"formula": "In3AsS3", "space_group": "Cm", "property": "Seebeck coefficient against doping and temperature", "of": {"carriers": "electrons"}, "method": {"name": "Boltzmann equation at a constant relaxation time, on HSE06's bands with spin–orbit coupling, as our own script fitted them to its levels and r²SCAN's", "program": "The DFT code and BoltzTraP2 26.3.1", "known_error": "In our tests on 16 doped crystals with gaps under 1 eV in r²SCAN, it missed 66 measured coefficients by 20 μV/K in the median, and nine in ten by under 70."}, "notes": ["BoltzTraP2 interpolated the bands from 441 k-points that symmetry leaves distinct, and misses further points near the edges by about 1 meV.", "Each mass is that of one parabolic band with as many electrons and the same conductivity or Seebeck coefficient.", "The values without an axis are for grains of all orientations side by side. In so low a symmetry the axes are the conductivity's principal ones, which are found anew at each doping and temperature.", "While one sign of carrier conducts, the coefficient depends on how the relaxation time changes with energy, and not on its length. The second set of values has scattering in proportion to the density of states, which in doped crystals missed measurements by more, nearly always falling short, and sometimes had the wrong sign.", "The highest power factor is sought among the dopings of 10¹⁷ to 10²¹ per cm³ that give the coefficient the carriers' own sign, and leave the Fermi level within 0.5 eV of the gap.", "Doping only moves the Fermi level in the static crystal's bands, which is crude at 10²¹ per cm³. Phonon drag and polarons are left out, and whether the crystal can be so doped or so heated isn't calculated."], "caution": "Some of these results are doubtful; see the notes after them.", "structure": {"cell": {"a": 13.635, "b": 4.058, "c": 7.06, "beta": 101.59}, "sites": [["In", "2a", 0, 0, 0], ["In", "2a", 0.2192, 0, 0.7627], ["In", "2a", 0.4801, 0, 0.4857], ["As", "2a", 0.4142, 0, 0.8036], ["S", "2a", 0.1797, 0, 0.0798], ["S", "2a", 0.6669, 0, 0.5459], ["S", "2a", 0.917, 0, 0.2902]], "relaxed_in": "r²SCAN+rVV10", "starting_structure": "a calculated one, made by putting other elements into a structure from the Materials Project or the Crystallography Open Database and relaxing it with the learned potential PET-OMat"}, "values": {"net_doping_per_cm3": [1e+18, 1e+19, 1e+20, 1e+21], "seebeck_coefficient_microvolt_per_K": {"300 K": [-258, -98, -26, null], "600 K": [-350, -168, -53, null], "900 K": [-406, -218, -80, null]}, "seebeck_coefficient_with_scattering_by_density_of_states_microvolt_per_K": {"300 K": [-208, -60, -6, null], "600 K": [-293, -116, -15, null], "900 K": [-345, -158, -26, null]}, "seebeck_coefficient_by_axis_microvolt_per_K": {"best conducting": {"300 K": [-257, -97, -27, null], "600 K": [-349, -167, -54, null], "900 K": [-406, -217, -82, null]}, "second": {"300 K": [-259, -98, -26, null], "600 K": [-350, -168, -53, null], "900 K": [-407, -218, -80, null]}, "third": {"300 K": [-259, -98, -26, null], "600 K": [-350, -168, -52, null], "900 K": [-407, -218, -77, null]}}, "conductivity_over_relaxation_time_1e18_per_ohm_m_s": {"300 K": [0.17, 1.6, 11, null], "600 K": [0.16, 1.5, 11, null], "900 K": [0.15, 1.4, 11, null]}, "conductivity_over_relaxation_time_by_axis_1e18_per_ohm_m_s": {"best conducting": {"300 K": [0.21, 1.9, 13, null], "600 K": [0.19, 1.8, 13, null], "900 K": [0.17, 1.7, 13, null]}, "second": {"300 K": [0.18, 1.7, 12, null], "600 K": [0.17, 1.6, 12, null], "900 K": [0.15, 1.5, 12, null]}, "third": {"300 K": [0.13, 1.2, 8.7, null], "600 K": [0.12, 1.1, 8.5, null], "900 K": [0.11, 1.1, 8.2, null]}}, "undoped_seebeck_coefficient_microvolt_per_K": {"900 K": -417}, "undoped_seebeck_coefficient_with_scattering_by_density_of_states_microvolt_per_K": {"900 K": -675}, "undoped_seebeck_coefficient_by_axis_microvolt_per_K": {"best conducting": {"900 K": -129}, "second": {"900 K": -712}, "third": {"900 K": -675}}, "undoped_conductivity_over_relaxation_time_1e18_per_ohm_m_s": {"900 K": 0.0033}, "undoped_conductivity_over_relaxation_time_by_axis_1e18_per_ohm_m_s": {"best conducting": {"900 K": 0.0049}, "second": {"900 K": 0.0029}, "third": {"900 K": 0.0021}}, "undoped_carriers_of_each_sign_per_cm3": {"900 K": 1.8e+16}, "fermi_level_above_the_conduction_band_bottom_eV": {"300 K": [-0.01, 0.1, 0.39, null], "600 K": [-0.08, 0.07, 0.39, null], "900 K": [-0.17, 0.03, 0.37, null]}, "conductivity_mass_in_electron_masses": {"300 K": [0.16, 0.18, 0.25, null], "600 K": [0.18, 0.19, 0.25, null], "900 K": [0.19, 0.2, 0.26, null]}, "seebeck_mass_in_electron_masses": {"300 K": [0.16, 0.16, 0.19, null], "600 K": [0.16, 0.17, 0.19, null], "900 K": [0.17, 0.17, 0.2, null]}, "highest_power_factor_over_relaxation_time_1e10_W_per_m_K2_s": {"300 K": 1.6, "600 K": 4.3, "900 K": 7.8}, "doping_at_that_power_factor_per_cm3": {"300 K": 5e+18, "600 K": 2e+19, "900 K": 3e+19}, "seebeck_coefficient_at_that_power_factor_microvolt_per_K": {"300 K": -133, "600 K": -134, "900 K": -135}, "gap_of_these_bands_eV": 1.25}, "ground_state": {"method": "r²SCAN+rVV10", "program": "dft", "energy_above_hull_meV_per_atom": 73, "magnetic_order": "none"}, "notes_on_the_results": {"notes": ["The bands are r²SCAN's, corrected by a fit to HSE06's own levels at 47 k-points. Near the edges the fit misses a point that is left out of it by about 2 meV, on average.", "The bands have a gap of 1.25 eV, against a gap of 0.78 eV in r²SCAN with spin–orbit coupling.", "Within 0.3 eV of their bottom, the conduction bands have minima at Γ (one valley).", "The undoped values hang on the gap, and the coefficient above all on the assumption that electrons and holes have the same relaxation time. At 900 K they hold only for a perfect crystal, since a real one's defects can outnumber so few carriers. At 300 and 600 K the gap is too wide for the sums to give them.", "A null Seebeck coefficient at one doping is where the Fermi level would lie over 0.5 eV beyond the gap, which wasn't calculated.", "The remaining notes are on the crystal's structure and ground state.", "At its size, the gap in r²SCAN+rVV10 is typically 20 to 40% too narrow, by our tests, and can be under half the real one."]}, "run_times": {"this_property": ["r²SCAN single point, 2 runs (7 atoms): 7 s (60 k-points) and 16 s (225 k-points) on 4 vCPUs (AMD EPYC).", "r²SCAN single point with band energies (7 atoms, 128 k-points, bands at 181 k-points): 12 s on 16 vCPUs (AMD EPYC).", "r²SCAN single point with band energies (7 atoms, 128 k-points, bands at 16 k-points): 18 s on 4 vCPUs (AMD EPYC).", "r²SCAN+SOC single point with band energies, 6 runs (7 atoms, 96 k-points): from 9 s (bands at 13 k-points) to 32 s (bands at 145 k-points) on 16 vCPUs (AMD EPYC), summing to 2.1 min.", "Gaussian-process model of a hybrid's correction to the bands, 3 runs: 2 to 3 s each on 4 vCPUs (AMD EPYC), summing to 7 s.", "HSE06+SOC single point with band energies, 2 runs (7 atoms, 36 k-points, light settings): 1.7 min (bands at 15 k-points) and 2.5 min (bands at 19 k-points) on 16 vCPUs.", "BoltzTraP2, band interpolation and Boltzmann transport (7 atoms, 12 bands, 441 irreducible k-points): 37 s on 4 vCPUs (AMD EPYC).", "BoltzTraP2, band interpolation and search for valleys (7 atoms, 12 bands, 441 irreducible k-points): 22 s on 4 vCPUs (AMD EPYC).", "Together these used 1.9 vCPU-hours."]}}